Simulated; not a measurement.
{"formula": "IrP2", "space_group": "P2_1/c", "property": "point defect", "of": {"defect": "Ge on P's site", "site": ["P", "4e", 0.3422, 0.6183, 0.1298]}, "method": {"name": "DD-RSH-CAM supercell at one k-point, with the atoms held where r²SCAN left them after a search in PBEsol, and corrected for its size", "program": "VASP 6.6.1, with our DFT code for the band gap and the permittivities, our DFT code for the step to the valence-band top, and pydefect 0.10.1 for the correction", "known_error": "Four deep acceptors' levels were 0.4 to 1.2 eV deeper than measured. Any check of this hybrid's levels against measurement, here or in the notes, used r²SCAN's step from the supercell's highest filled level to the valence-band top. None was repeated with the hybrid's own step, which is used here. That step is calculated in our DFT code, and is taken to be the same in VASP."}, "notes": ["Charges from +1 to −1 were calculated, in a supercell of 72 atoms whose images lie 11.0 Å apart. There, at one mean-value k-point, away from Γ, VASP relaxed nine defect structures with PBEsol, and then, with r²SCAN, the best at each charge that the defect held. A relaxation stops, often at its first step in the second functional, once it is predicted to gain under 4 meV more in the first or 8 meV in the second, and that gain is counted. One that runs out of steps may have up to 50 meV left. The size correction (after Kumagai and Oba) uses a static permittivity of 20 to 22 by axis. Of two sites it is on the one that is lowest at a charge of −1, by 0.11 eV in PBEsol. Its other charges were started only there, and on another site its levels may differ.", "Only the nearest neighbours are listed, so longer bonds may be left out."], "caution": "Some of these results are doubtful; see the notes after them.", "structure": {"cell": {"a": 5.771, "b": 5.806, "c": 5.87, "beta": 111.32}, "sites": [["Ir", "4e", 0.2278, 0.0011, 0.2085], ["P", "4e", 0.1654, 0.1235, 0.8119], ["P", "4e", 0.3422, 0.6183, 0.1298]], "relaxed_in": "r²SCAN", "starting_structure": "a calculated one from the Materials Project"}, "values": {"host_band_gap_eV": 0.94, "stable_charges": [0, -1], "transition_levels": [{"charges": "0/-1", "above_valence_band_eV": null, "below_conduction_band_eV": null}]}, "ground_state": {"method": "r²SCAN", "program": "our DFT code", "energy_above_hull_meV_per_atom": 0, "magnetic_order": "none"}, "notes_on_the_results": {"notes": ["VASP then ran DD-RSH-CAM on two of the defect's structures and on the perfect cell, with the atoms held. Those are the states that were stable in r²SCAN or might become so, and the hybrid hasn't tested any other charge. The valence-band top is the perfect cell's highest level, moved by DD-RSH-CAM's own step from its k-point to the true top, and the gap of 0.9 eV is DD-RSH-CAM's by our DFT code. These values leave out spin–orbit coupling, which hardly changes the ground state's gap. The step from the perfect cell's highest filled level to the valence-band top is 0.23 eV, by two DD-RSH-CAM runs in our DFT code on r²SCAN's structures: the perfect supercell at its one k-point, and the crystal's own cell on a k-mesh. Having only one k-point shifts that level, usually downwards through the exact exchange, and counting the step from it cancels that error. DD-RSH-CAM's share of exact exchange falls from 100% at short range to 7% at long range, which is the inverse of the crystal's electronic permittivity, and is half way between at 0.3 Å. Where a band edge is made of d levels whose shell isn't full, DD-RSH-CAM's gap can be far too wide: by 1 to 3 eV in the monoxides from MnO to NiO (Liu et al., 2020, J. Phys.: Condens. Matter 32, 015502). In our tests it is 0.7 eV too wide in TiO₂, whose shell is empty, and in LiCoO₂, whose cobalt has no moment, it is 6.5 eV where HSE06 gives 4.2.", "A carrier is widely spread in the hybrid. In so small a cell its exchange with itself and the size correction then make its level too deep, so that isn't settled. In our tests such acceptors came out 0.15 to 0.35 eV deeper than measured.", "As the Fermi level rises through the gap, the defect's charge goes from 0 to −1. (0/−1) isn't settled, and came out 0.09 eV above the valence-band top and 0.85 eV below the conduction-band bottom. No positive state was found to be stable in the gap.", "Counting from the valence-band top, the study from r²SCAN's energies, in HSE06's gap of 1.2 eV, has (0/−1) shallow, about 0.016 eV from the valence-band top by a hydrogen-like model.", "At a charge of −1, it has 1 P at 2.30 Å and 3 Ir at 2.46 to 2.50 Å, where P had 1 P at 2.22 Å and 3 Ir at 2.41 Å. At a charge of 0, with one unpaired electron, it has 1 P at 2.30 Å and 3 Ir at 2.49 Å, where P had 1 P at 2.22 Å and 3 Ir at 2.41 Å.", "At a charge of 0 a carrier has a wide orbital, which in so small a cell gains up to 0.12 eV too much by exchange with itself, so it may be bound that much less.", "The remaining notes are on the crystal's structure and ground state.", "At its size, the gap in r²SCAN is typically 20 to 40% too narrow, by our tests, and can be under half the real one."]}, "run_times": {"this_property": ["Our DFT code, r²SCAN DFPT permittivity and Born charges with their ground state (12 atoms, 80 k-points, further k-points of its own for the field's response): 23 s on 16 vCPUs (AMD EPYC).", "Our DFT code, RPA@r²SCAN dielectric matrix at one q-point with its ground state (12 atoms, 4 k-points, 764 empty bands, 150 eV screening cutoff): 15 s on 16 vCPUs (AMD EPYC).", "Our DFT code, DD-RSH-CAM single point (12 atoms, 80 k-points): 62 s on 16 vCPUs (AMD EPYC).", "Our DFT code, DD-RSH-CAM's screened stand-in single point with band energies (12 atoms, 80 k-points, bands at 5 k-points): 2.0 min on 16 vCPUs (AMD EPYC).", "Our DFT code, r²SCAN single point (12 atoms, 48 k-points): 7 s on 4 vCPUs (AMD EPYC).", "Our DFT code, HSE06 single point with band energies (12 atoms, 80 k-points, bands at 5 k-points): 1.7 min on 16 vCPUs (AMD EPYC).", "Our DFT code, r²SCAN single point with band energies (12 atoms, 96 k-points, bands at 4 k-points): 13 s on 4 vCPUs (AMD EPYC).", "Our DFT code, r²SCAN DFPT Γ-point phonons, permittivity and Born charges with their ground state (12 atoms, 80 k-points, further k-points of its own for the field's response): 34 s on 16 vCPUs (AMD EPYC).", "pydefect, finite-size charge corrections, 9 runs: 1 to 3 s each on 4 vCPUs (AMD EPYC), summing to 18 s.", "Our DFT code, DD-RSH-CAM single point of the perfect supercell for the step to the valence-band top (72 atoms, 1 k-point): 13 s on 16 vCPUs (Intel Xeon).", "Our DFT code, DD-RSH-CAM single point with band edges for the step to the valence-band top (12 atoms, 125 k-points): 22 s on 16 vCPUs (Intel Xeon).", "Its runs, timed or not, include those on the perfect crystal, and the semilocal search for the defect's structures."]}}